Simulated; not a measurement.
{"formula": "C10H10Br2CdN2S2", "space_group": "Fdd2", "property": "spin–orbit splittings at the band edges", "method": {"name": "r²SCAN with spin–orbit coupling", "program": "dft", "known_error": "In our tests on 11 semiconductors with no atom heavier than tellurium, r²SCAN's split-off energies were typically 5% under the measured ones (in Carrier and Wei, arXiv:cond-mat/0403409), while its gaps are usually too narrow, and its spin splittings have had only one test against measurement (Sakano et al., arXiv:1205.3005)."}, "notes": ["The bands, and so the gap, were made self-consistent with spin–orbit coupling, with no atom moved.", "Coordinates of k are in the reciprocal axes of the conventional cell.", "The remaining notes are on the crystal's structure and ground state.", "In a crystal of molecules, the gap in r²SCAN+rVV10 was typically 35 to 45% narrower than by G₀W₀ in our tests."], "structure": {"cell": {"a": 12.939, "b": 28.383, "c": 7.822}, "sites": [["N", "16b", 0.0526, 0.14, 0], ["H", "16b", -0.0003, 0.1614, 0.0599], ["H", "16b", -0.0195, 0.4006, 0.0223], ["H", "16b", -0.0055, 0.3124, 0.0442], ["H", "16b", 0.1107, 0.0264, 0.948], ["H", "16b", 0.1297, 0.199, 0.9143], ["Cd", "8a", 0, 0, 0.2686], ["C", "16b", 0.0405, 0.0926, 0.0148], ["C", "16b", 0.044, 0.384, 0.0892], ["C", "16b", 0.0521, 0.3349, 0.1023], ["C", "16b", 0.1168, 0.0644, 0.9389], ["C", "16b", 0.1313, 0.1608, 0.9161], ["S", "16b", 0.068, 0.4275, 0.6181], ["Br", "16b", 0.0879, 0.2762, 0.6956]], "relaxed_in": "r²SCAN+rVV10", "starting_structure": "a measured one from the Crystallography Open Database"}, "values": {"r²SCAN_gap_without_the_coupling_eV": 2.84, "r²SCAN_gap_with_the_coupling_eV": 2.83, "valence_top_at": "near k = (0.5, 0, 0.5)", "conduction_bottom_at": "Γ", "valence_spin_splitting_meV": 1, "valence_spin_splitting_coefficient_α_eV_Å": "under 0.05", "conduction_spin_splitting_meV": 0, "conduction_spin_splitting_coefficient_α_eV_Å": "under 0.05"}, "ground_state": {"method": "r²SCAN+rVV10", "program": "dft", "energy_above_hull_meV_per_atom": 198, "magnetic_order": "none"}, "notes_on_the_results": {"notes": ["Without the coupling, neither edge is a threefold level that lies clear of the other bands, so no split-off energy is given.", "Spins at the valence edge: the band's two branches lie within 1 meV of each other. Near the zone-boundary point k = (0.5, 0.5, 0.5) they have no splitting that is linear in k, or one with a coefficient under 0.05 eV Å. The fit gives about 0.014, which is too small to be resolved here.", "Spins at the conduction edge: the band's two branches lie within 1 meV of each other. Near Γ they have no splitting that is linear in k, or one with a coefficient under 0.05 eV Å."]}, "run_times": {"this_property": ["r²SCAN single point (54 atoms, 15 k-points): 47 s on 4 vCPUs (Intel Xeon).", "r²SCAN single point (54 atoms, 75 k-points): 17 s on 16 vCPUs (AMD EPYC).", "r²SCAN single point with band energies, 3 runs (54 atoms, 15 k-points): from 30 s (bands at 15 k-points) to 44 s (bands at 22 k-points) on 16 vCPUs (Intel Xeon), summing to 1.9 min.", "r²SCAN+SOC single point with band energies (54 atoms, 15 k-points, with a search for the band edges over many further k-points): 4.1 min on 16 vCPUs (Intel Xeon).", "Together these used 1.7 vCPU-hours."]}}